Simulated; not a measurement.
{"material": "amorphous SiO₂/largely crystalline HfO₂ with an oxide layer of 50% Ba and 50% Tl", "family": "dipole layers between amorphous silica and largely crystalline hafnia", "design": {"dopant": "Tl", "codopant": "Ba", "share": 50}, "added_cations_1e14_per_cm2": {"Ba": 3.63, "Tl": 3.63}, "method": "Learned potentials made this structure. NEP89 quenched the two films, and PET-MAD relaxed them, and then, with every mass set to 25 u, melted the middle of the stack at 5000 K, held it at 3200 K for 4.5 ps, cooled it to 1400 K in 9 ps and then to 100 K, and relaxed it. r²SCAN at 500 eV (PAW, Γ point, dipole correction) then relaxed it for up to 12 steps, towards 0.12 eV/Å. Atoms tagged 0 stayed where the potentials put them, and those tagged 2 moved as one body. The undoped stacks' and crystalline oxides' values were calculated beforehand in the DFT code, with the same PAW files. A threshold shift is the vacuum step of a blank, which is the same stack with a layer of HfO₂, less this stack's.", "check_against_measurements": "This method missed its check: for six elements, differences between mean shifts were 0.32 V off, where 0.25 was allowed and predicting no change gives 0.44. That supports a large change's direction, and not its size. The other quantities are unchecked. No measured shift was compared for Ba. No measured shift was compared for Tl.", "limits": "There is no silicon channel, gate metal or fixed charge, and the layer was put at the interface by hand. The potentials have no explicit long-range electrostatics. PET-MAD's energies favour large dipoles more than r²SCAN's do, so it probably exaggerates differences between layers. The slab's free faces can set its gap. The melt's height is fixed by an assumed volume for each oxide, which the added thickness mostly repeats.", "note": "This is one small glass. Its step scatters from glass to glass by 0.6 to 1.2 V, depending on the layer, so only the mean of many is a prediction. A state's shares are as the DFT code divides it among the atoms, and another division would give other shares.", "zero_of_the_shifts": "The blank only adds HfO₂ to HfO₂, which should shift nothing, yet its vacuum step lies 0.26 ± 0.05 V from that of the stack with no layer, for an unknown cause. So the zero of these shifts is unsure by about that much, and those from the blank were mostly more negative than the measured ones.", "threshold_shift_of_all_cells_V": {"mean": -1.198, "standard_error": 0.087, "cells": 123, "mean_from_the_stack_with_no_layer": -0.944}, "r2SCAN": {"vacuum_step_hafnia_less_silica_eV": 0.331, "slab_gap_eV": 3.428, "highest_filled_state_shares": {"O": 0.83, "Si": 0.0, "Hf": 0.04, "Tl": 0.12, "Ba": 0.01}, "lowest_empty_state_shares": {"O": 0.31, "Si": 0.02, "Hf": 0.01, "Tl": 0.58, "Ba": 0.08}, "threshold_shift_V": -1.958, "largest_force_left_eV_per_angstrom": 0.046, "dopants": {"Ba": {"effective_coordination_number": 5.06, "oxygen_bond_angstrom": 2.699, "share_of_its_oxygens_on_Si": 0.6, "share_of_its_oxygens_on_Hf": 0.4}, "Tl": {"effective_coordination_number": 3.17, "oxygen_bond_angstrom": 2.615, "share_of_its_oxygens_on_Si": 0.58, "share_of_its_oxygens_on_Hf": 0.42}}, "Si_O_Si_bridges": 44, "oxygens_on_one_Si": 8, "O_O_bonds": 0}, "structure_from_the_learned_potentials": {"cell_angstrom": [10.5, 10.5, 30.0], "elements": "O O O Si O Si Si Si O O O O O O Si O Si Si O O O O O O Si O Si O O Si Si Si O Si O O O Si Si O O O O O O O O Si O O O Si O Si O O O O O O Si O Si O Si O Si O Si O Si O O O O O O O Hf O O O O O O Hf Hf Hf O Hf O Hf O O Hf O O O O O O O O O O Hf O O Hf O O O O Hf O Hf Hf O O O O Hf O Hf O O Hf O O O Hf Hf O O Hf Hf Hf Hf O Hf Hf O O Hf O O O O Tl Ba O Tl Tl Ba Ba Ba O Tl", "tags": "10100011111111100111100011000101010111110011101110101110000000100111000011211211212212221111122212121121122211221111222221211221111121222221222111111111111111", "positions_angstrom": [[5.509, 6.818, 11.769], [4.009, 0.845, 5.97], [3.672, 9.409, 11.565], [4.506, 9.771, 6.085], [3.148, 3.468, 6.437], [2.521, 4.906, 7.034], [3.547, 4.71, 9.902], [9.099, 3.002, 9.428], [6.138, 10.21, 12.603], [9.243, 4.401, 12.145], [10.164, 1.919, 12.501], [1.039, 10.253, 11.607], [2.619, 5.621, 10.854], [5.745, 6.309, 14.429], [9.279, 9.824, 15.035], [4.399, 2.02, 8.33], [7.486, 9.611, 6.276], [3.78, 1.746, 9.832], [9.021, 8.261, 15.122], [2.753, 0.484, 9.841], [9.696, 10.126, 13.402], [7.993, 0.663, 6.135], [10.472, 0.589, 6.52], [8.596, 8.468, 5.862], [5.084, 10.254, 11.434], [7.505, 5.783, 10.464], [9.773, 7.464, 6.418], [3.448, 8.718, 5.374], [9.188, 4.302, 8.547], [2.291, 9.707, 10.731], [3.411, 1.947, 7.032], [5.432, 5.688, 13.021], [0.634, 7.739, 5.528], [0.016, 3.372, 11.86], [2.069, 1.305, 7.691], [1.658, 8.404, 9.965], [0.579, 2.538, 15.579], [0.442, 0.53, 12.87], [2.422, 5.308, 12.447], [7.845, 3.104, 10.479], [2.666, 6.396, 6.326], [0.243, 10.16, 8.915], [9.471, 8.434, 10.448], [3.137, 3.173, 10.229], [1.361, 3.99, 12.472], [9.349, 5.873, 6.345], [5.894, 9.761, 10.051], [1.251, 1.12, 15.427], [1.717, 6.419, 13.316], [8.902, 1.745, 8.413], [4.824, 1.33, 11.001], [9.834, 4.478, 7.059], [5.139, 4.965, 10.046], [7.735, 4.478, 11.437], [10.484, 2.969, 10.273], [1.863, 9.152, 7.214], [10.144, 7.732, 7.995], [6.03, 9.548, 5.503], [9.42, 3.087, 6.254], [0.948, 4.583, 7.208], [9.185, 1.55, 6.813], [3.348, 5.159, 8.391], [5.958, 6.352, 10.269], [7.209, 9.273, 7.839], [2.166, 7.961, 6.1], [7.984, 0.172, 15.498], [0.096, 8.562, 9.348], [6.581, 4.512, 12.563], [1.078, 0.036, 7.575], [4.611, 9.432, 7.683], [5.838, 8.989, 8.637], [5.655, 7.423, 9.026], [9.589, 4.289, 17.458], [4.426, 5.889, 19.827], [1.729, 4.332, 24.574], [6.885, 2.438, 19.324], [9.913, 7.015, 18.461], [4.168, 0.822, 24.624], [1.92, 9.642, 20.443], [9.728, 2.863, 19.882], [1.764, 2.585, 22.617], [8.272, 5.047, 20.158], [1.728, 0.831, 24.57], [6.981, 7.826, 24.575], [4.487, 2.194, 18.232], [5.606, 4.326, 23.101], [0.358, 4.328, 23.098], [8.274, 6.075, 24.198], [0.749, 4.464, 20.94], [7.933, 3.139, 20.712], [8.462, 10.231, 19.574], [2.577, 5.641, 20.571], [5.508, 7.941, 20.959], [4.171, 4.324, 24.625], [5.606, 0.824, 23.102], [9.419, 0.827, 24.626], [0.389, 8.099, 21.052], [1.766, 9.576, 22.616], [0.563, 0.691, 21.03], [9.422, 4.326, 24.624], [7.875, 7.781, 20.453], [0.112, 10.449, 15.812], [9.737, 2.579, 22.808], [3.131, 9.511, 18.621], [1.649, 0.776, 13.856], [8.272, 9.574, 24.2], [9.742, 9.58, 22.811], [4.489, 2.574, 22.811], [9.545, 8.528, 19.708], [3.157, 3.649, 20.426], [7.016, 6.077, 22.615], [9.74, 6.077, 22.805], [0.7, 9.37, 18.775], [6.518, 6.159, 20.292], [1.154, 7.323, 16.096], [1.35, 2.466, 20.4], [8.271, 2.576, 24.201], [4.491, 9.573, 22.808], [7.017, 9.571, 22.617], [6.98, 4.328, 24.571], [1.73, 7.825, 24.568], [6.743, 9.63, 20.346], [1.767, 6.073, 22.612], [1.556, 7.606, 17.896], [1.396, 2.023, 18.453], [4.491, 6.074, 22.808], [0.355, 0.83, 23.101], [5.698, 0.799, 21.022], [3.546, 7.214, 17.382], [6.265, 6.699, 18.399], [4.473, 7.884, 19.001], [4.853, 2.457, 20.137], [9.422, 7.824, 24.621], [1.582, 5.7, 18.803], [0.358, 7.826, 23.096], [5.609, 7.824, 23.101], [3.022, 6.074, 24.197], [3.021, 2.576, 24.2], [4.171, 7.824, 24.625], [10.055, 5.034, 19.116], [3.022, 9.573, 24.199], [7.014, 2.575, 22.618], [6.978, 0.825, 24.571], [3.003, 0.953, 18.062], [2.651, 0.771, 16.135], [3.034, 1.017, 20.283], [5.932, 4.153, 21.005], [2.756, 7.738, 20.263], [9.738, 7.294, 12.725], [8.294, 0.04, 10.999], [3.948, 4.942, 12.956], [4.574, 4.921, 17.07], [6.112, 1.382, 14.505], [0.18, 5.081, 15.354], [9.21, 1.665, 17.617], [6.735, 7.989, 16.165], [5.827, 9.365, 18.638], [2.991, 8.12, 14.705]]}, "structure_after_r2SCAN": {"cell_angstrom": [10.5, 10.5, 30.0], "elements": "O O O Si O Si Si Si O O O O O O Si O Si Si O O O O O O Si O Si O O Si Si Si O Si O O O Si Si O O O O O O O O Si O O O Si O Si O O O O O O Si O Si O Si O Si O Si O Si O O O O O O O Hf O O O O O O Hf Hf Hf O Hf O Hf O O Hf O O O O O O O O O O Hf O O Hf O O O O Hf O Hf Hf O O O O Hf O Hf O O Hf O O O Hf Hf O O Hf Hf Hf Hf O Hf Hf O O Hf O O O O Tl Ba O Tl Tl Ba Ba Ba O Tl", "tags": "10100011111111100111100011000101010111110011101110101110000000100111000011211211212212221111122212121121122211221111222221211221111121222221222111111111111111", "positions_angstrom": [[5.566, 6.841, 11.766], [4.009, 0.845, 5.97], [3.712, 9.436, 11.558], [4.506, 9.771, 6.085], [3.148, 3.468, 6.437], [2.521, 4.906, 7.034], [3.567, 4.741, 9.915], [9.097, 2.995, 9.441], [6.182, 10.23, 12.593], [9.296, 4.388, 12.135], [10.34, 1.943, 12.663], [1.102, 10.268, 11.766], [2.673, 5.67, 10.883], [5.843, 6.389, 14.44], [9.444, 9.711, 15.242], [4.399, 2.02, 8.33], [7.486, 9.611, 6.276], [3.78, 1.767, 9.845], [9.222, 8.132, 15.238], [2.707, 0.54, 9.893], [9.811, 10.16, 13.628], [7.993, 0.663, 6.135], [10.472, 0.589, 6.52], [8.596, 8.468, 5.862], [5.124, 10.275, 11.424], [7.541, 5.785, 10.447], [9.773, 7.464, 6.418], [3.448, 8.718, 5.374], [9.188, 4.302, 8.547], [2.297, 9.746, 10.794], [3.411, 1.947, 7.032], [5.51, 5.742, 13.048], [0.634, 7.739, 5.528], [0.08, 3.361, 11.897], [2.069, 1.305, 7.691], [1.651, 8.458, 10.008], [0.778, 2.357, 15.884], [0.575, 0.537, 13.08], [2.493, 5.338, 12.483], [7.844, 3.122, 10.488], [2.666, 6.396, 6.326], [0.243, 10.16, 8.915], [9.474, 8.436, 10.465], [3.153, 3.204, 10.229], [1.438, 4.014, 12.446], [9.349, 5.873, 6.345], [5.926, 9.774, 10.041], [1.437, 0.935, 15.7], [1.789, 6.409, 13.409], [8.902, 1.745, 8.413], [4.847, 1.343, 10.983], [9.834, 4.478, 7.059], [5.161, 4.978, 10.037], [7.782, 4.498, 11.444], [10.461, 2.896, 10.321], [1.863, 9.152, 7.214], [10.144, 7.732, 7.995], [6.03, 9.548, 5.503], [9.42, 3.087, 6.254], [0.948, 4.583, 7.208], [9.185, 1.55, 6.813], [3.348, 5.159, 8.391], [5.992, 6.356, 10.27], [7.209, 9.273, 7.839], [2.166, 7.961, 6.1], [8.132, -0.02, 15.774], [0.093, 8.571, 9.367], [6.651, 4.564, 12.588], [1.078, 0.036, 7.575], [4.611, 9.432, 7.683], [5.838, 8.989, 8.637], [5.655, 7.423, 9.026], [9.957, 4.226, 17.786], [4.77, 5.84, 20.163], [2.098, 4.288, 24.954], [7.233, 2.377, 19.694], [10.275, 6.945, 18.843], [4.537, 0.779, 25.004], [2.271, 9.592, 20.825], [10.066, 2.832, 20.244], [2.133, 2.541, 22.998], [8.61, 4.996, 20.47], [2.097, 0.788, 24.951], [7.35, 7.782, 24.955], [4.796, 2.106, 18.575], [5.975, 4.282, 23.481], [0.726, 4.284, 23.479], [8.643, 6.031, 24.579], [1.1, 4.434, 21.305], [8.268, 3.095, 21.083], [8.829, 10.186, 19.964], [2.925, 5.601, 20.956], [5.865, 7.897, 21.327], [4.54, 4.281, 25.005], [5.974, 0.78, 23.482], [9.787, 0.784, 25.007], [0.743, 8.078, 21.423], [2.135, 9.532, 22.997], [0.924, 0.646, 21.399], [9.79, 4.283, 25.005], [8.238, 7.728, 20.818], [0.283, 10.269, 16.046], [10.106, 2.536, 23.189], [3.515, 9.511, 19.039], [1.789, 0.673, 14.094], [8.641, 9.53, 24.58], [10.111, 9.536, 23.191], [4.858, 2.53, 23.192], [9.9, 8.475, 20.073], [3.512, 3.614, 20.79], [7.385, 6.033, 22.996], [10.109, 6.033, 23.186], [1.07, 9.301, 19.121], [6.876, 6.111, 20.662], [1.474, 7.154, 16.436], [1.696, 2.427, 20.776], [8.64, 2.533, 24.582], [4.859, 9.53, 23.189], [7.386, 9.527, 22.998], [7.349, 4.285, 24.952], [2.099, 7.781, 24.948], [7.11, 9.583, 20.733], [2.136, 6.029, 22.993], [1.888, 7.518, 18.236], [1.725, 2.032, 18.812], [4.86, 6.03, 23.189], [0.724, 0.786, 23.482], [6.046, 0.749, 21.395], [3.888, 7.231, 17.734], [6.613, 6.651, 18.756], [4.826, 7.874, 19.38], [5.186, 2.382, 20.492], [9.791, 7.781, 25.001], [1.949, 5.645, 19.169], [0.726, 7.782, 23.477], [5.978, 7.78, 23.482], [3.39, 6.03, 24.577], [3.389, 2.532, 24.58], [4.539, 7.78, 25.005], [10.406, 4.956, 19.462], [3.391, 9.529, 24.579], [7.383, 2.531, 22.999], [7.346, 0.781, 24.952], [3.281, 0.908, 18.397], [2.803, 0.58, 16.474], [3.366, 1.002, 20.619], [6.288, 4.104, 21.371], [3.115, 7.69, 20.644], [9.874, 7.244, 12.878], [8.374, 0.005, 11.199], [4.025, 4.986, 12.974], [4.855, 4.873, 17.695], [6.096, 0.984, 14.847], [0.534, 4.909, 15.669], [9.508, 1.577, 18.009], [6.956, 7.787, 16.438], [6.206, 9.32, 19.02], [3.162, 8.02, 14.948]]}, "run_times": ["melt and quench of 2 cells with the learned potential PET-MAD, 64 runs (158 atoms): 1,939 to 5,186 s each on 4 vCPUs (AMD EPYC, Intel Xeon).", "r²SCAN relaxation, 123 runs (158 atoms): 122 to 1,612 s each on 16 vCPUs (AMD EPYC, Intel Xeon).", "HSE06 single point, 4 runs (158 atoms): 371 to 1,193 s each on 16 vCPUs (AMD EPYC, Intel Xeon)."]}